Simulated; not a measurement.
{"formula": "Hf4RhGa3", "space_group": "Pmm2", "property": "electric field gradients and quadrupole couplings", "method": {"name": "r²SCAN", "program": "dft", "known_error": "In our tests on 74 crystals, 83 quadrupole couplings of various elements lay typically 10% from the measured ones, and within 25% four times in five, though small ones can be far off."}, "notes": ["The gradients are for atoms at rest. Vzz is the tensor's principal value of largest size. A coupling is the size of eQVzz/h, for the isotope's tabulated quadrupole moment Q (Stone, IAEA, INDC(NDS)-0833, 2021). A site's number counts its element's sites in the structure's order.", "Spin–orbit coupling is left out, which can move the gradients at and beside Hf. In our tests it moved some heavy elements' by next to nothing, and Bi's in Bi₂Se₃ by over half."], "caution": "Some of these results are doubtful; see the notes after them.", "structure": {"cell": {"a": 3.771, "b": 3.841, "c": 10.163}, "sites": [["Hf", "1a", 0, 0, 0], ["Hf", "1b", 0, 0.5, 0.2952], ["Hf", "1c", 0.5, 0, 0.5023], ["Hf", "1d", 0.5, 0.5, 0.7873], ["Rh", "1a", 0, 0, 0.7384], ["Ga", "1b", 0, 0.5, 0.5654], ["Ga", "1c", 0.5, 0, 0.2274], ["Ga", "1d", 0.5, 0.5, 0.0693]], "relaxed_in": "r²SCAN", "starting_structure": "a calculated one from the Alexandria database"}, "values": {"sites": {"Hf1": {"Vzz_1e21_V_per_m2": -14.0, "asymmetry": 0.1, "isotope": "177Hf", "quadrupole_coupling_size_MHz": 1137, "highest_NQR_line_MHz": 243}, "Hf2": {"Vzz_1e21_V_per_m2": -5.73, "asymmetry": 0.43, "isotope": "177Hf", "quadrupole_coupling_size_MHz": 467, "highest_NQR_line_MHz": 98.2}, "Hf3": {"Vzz_1e21_V_per_m2": -1.5, "asymmetry": 0.62, "isotope": "177Hf", "quadrupole_coupling_size_MHz": 122, "highest_NQR_line_MHz": 25.1}, "Hf4": {"Vzz_1e21_V_per_m2": 7.02, "asymmetry": 0.45, "isotope": "177Hf", "quadrupole_coupling_size_MHz": 572, "highest_NQR_line_MHz": 120}, "Rh": {"Vzz_1e21_V_per_m2": -7.16, "asymmetry": 0.82}, "Ga1": {"Vzz_1e21_V_per_m2": -1.8, "asymmetry": 0.84, "Vzz_axis": "along c (towards a neighbouring Hf)", "isotope": "69Ga", "quadrupole_coupling_size_MHz": 7.44, "highest_NQR_line_MHz": 4.13}, "Ga2": {"Vzz_1e21_V_per_m2": -2.74, "asymmetry": 0.36, "Vzz_axis": "along a", "isotope": "69Ga", "quadrupole_coupling_size_MHz": 11.3, "highest_NQR_line_MHz": 5.78}, "Ga3": {"Vzz_1e21_V_per_m2": -2.27, "asymmetry": 0.73, "Vzz_axis": "along a", "isotope": "69Ga", "quadrupole_coupling_size_MHz": 9.38, "highest_NQR_line_MHz": 5.09}}}, "ground_state": {"method": "r²SCAN", "program": "dft", "energy_above_hull_meV_per_atom": 51, "magnetic_order": "none"}, "notes_on_the_results": {"notes": ["By Löwdin's projections, Ga1's p orbital along the axis of Vzz holds 0.95 electrons, and the two across it 0.87 each on average; Ga2's p orbital along the axis of Vzz holds 0.92 electrons, and the two across it 0.83 each on average; Ga3's p orbital along the axis of Vzz holds 0.92 electrons, and the two across it 0.84 each on average. These counts move charge from anions to cations, so they compare only between sites with like neighbours, and to about 0.03 electron. In our tests an imbalance of under 0.2 electron followed the gradient poorly.", "At Hf1, Hf2, Hf3, Hf4 and Rh, a coarser mesh of k-points may change the gradient by up to a quarter, or by 0.04 × 10²¹ V/m² where it is small.", "Where the asymmetry is near 1, Vzz's sign and axis say little."]}, "run_times": {"this_property": ["r²SCAN single point with electric field gradients, 2 runs (8 atoms): 35 s (1,300 k-points) and 82 s (2,700 k-points) on 16 vCPUs (AMD EPYC).", "r²SCAN single point (8 atoms, 616 k-points): 80 s on 4 vCPUs (AMD EPYC).", "Together these used 37 vCPU-minutes."]}}